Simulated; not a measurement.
{"formula": "Na4SrSi3O9", "space_group": "R32", "property": "Raman spectrum", "method": {"name": "harmonic modes at Γ, from force constants, Born charges and Raman tensors by perturbation theory in r²SCAN, with Placzek's formula for a powder's areas at 532 nm and 300 K, off resonance", "program": "The DFT code, with our own scripts for the modes, their symmetries and their areas", "known_error": "In our tests on 40 insulators, half of 110 measured Raman lines were met within 1.4%, and nine in ten within 7%; none of those crystals had an imaginary mode at Γ."}, "notes": ["Strongest means of largest area. Widths aren't calculated, and a narrow line may stand taller.", "Only a few kinds of bond are examined in naming a mode's motion, so it may also stretch others.", "Stability away from Γ wasn't calculated.", "The remaining notes are on the crystal's structure and ground state.", "The gap in r²SCAN is typically 20 to 30% too narrow, by our tests."], "caution": "Some of these results are doubtful; see the notes after them.", "values": {"lines_allowed_by_symmetry": 22, "strongest_line_cm-1": null, "strongest_line_percent_of_area": null, "strongest_line_efficiency_1e-9_per_cm_per_sr": null, "total_efficiency_1e-9_per_cm_per_sr": null, "lines": [{"frequency_cm-1": 37, "symmetry": "E", "area_percent_of_strongest": null, "kinetic_energy_and_motion": "O 60%, Na 35%"}, {"frequency_cm-1": 50, "symmetry": "E", "area_percent_of_strongest": null, "kinetic_energy_and_motion": "Na 62%, O 36%"}, {"frequency_cm-1": 115, "symmetry": "E", "area_percent_of_strongest": null, "kinetic_energy_and_motion": "Na 45%, O 41%"}, {"frequency_cm-1": 146, "symmetry": "E", "area_percent_of_strongest": null, "kinetic_energy_and_motion": "Sr 49%, Na 43%"}, {"frequency_cm-1": 179, "symmetry": "A1", "area_percent_of_strongest": null, "kinetic_energy_and_motion": "Na 86%"}, {"frequency_cm-1": 196, "symmetry": "E", "area_percent_of_strongest": null, "kinetic_energy_and_motion": "Na 45%, O 35%"}, {"frequency_cm-1": 209, "symmetry": "E", "area_percent_of_strongest": null, "kinetic_energy_and_motion": "Na 51%, O 41%"}, {"frequency_cm-1": 224, "symmetry": "E", "area_percent_of_strongest": null, "kinetic_energy_and_motion": "Na 62%, O 24%"}, {"frequency_cm-1": 229, "symmetry": "A1", "area_percent_of_strongest": null, "kinetic_energy_and_motion": "O 91%"}, {"frequency_cm-1": 299, "symmetry": "E", "area_percent_of_strongest": null, "kinetic_energy_and_motion": "O 88%"}, {"frequency_cm-1": 331, "symmetry": "E", "area_percent_of_strongest": null, "kinetic_energy_and_motion": "O 83%"}, {"frequency_cm-1": 341, "symmetry": "A1", "area_percent_of_strongest": null, "kinetic_energy_and_motion": "O 83%"}, {"frequency_cm-1": 347, "symmetry": "E", "area_percent_of_strongest": null, "kinetic_energy_and_motion": "O 74%"}, {"frequency_cm-1": 427, "symmetry": "E", "area_percent_of_strongest": null, "kinetic_energy_and_motion": "O 68%, Si 30%"}, {"frequency_cm-1": 436, "symmetry": "A1", "area_percent_of_strongest": null, "kinetic_energy_and_motion": "O 100%"}, {"frequency_cm-1": 506, "symmetry": "E", "area_percent_of_strongest": null, "kinetic_energy_and_motion": "O 73%, Si 22%"}, {"frequency_cm-1": 569, "symmetry": "A1", "area_percent_of_strongest": null, "kinetic_energy_and_motion": "Si 52%, O 46%"}, {"frequency_cm-1": 656, "symmetry": "E", "area_percent_of_strongest": null, "kinetic_energy_and_motion": "Si 75%, O 24%"}, {"frequency_cm-1": 917, "symmetry": "E", "area_percent_of_strongest": null, "kinetic_energy_and_motion": "O 73%, Si 27%; stretches Si–O"}, {"frequency_cm-1": 974, "symmetry": "A1", "area_percent_of_strongest": null, "kinetic_energy_and_motion": "O 69%, Si 31%; stretches Si–O"}, {"frequency_cm-1": 1053, "symmetry": "E", "area_percent_of_strongest": null, "kinetic_energy_and_motion": "O 56%, Si 44%; stretches Si–O"}, {"frequency_cm-1": 1070, "symmetry": "E", "area_percent_of_strongest": null, "kinetic_energy_and_motion": "O 85%, Si 15%; stretches Si–O"}], "optical_modes_by_where_symmetry_allows_them": {"Raman": "6A1", "infrared": "10A2", "Raman and infrared": "16E"}, "mean_electronic_permittivity": 2.51}, "structure": {"cell": {"a": 10.779, "c": 6.557}, "sites": [["Na", "3a", 0, 0, 0], ["Na", "9e", 0.4802, 0, 0.5], ["Sr", "3b", 0, 0, 0.5], ["Si", "9d", 0.5339, 0, 0], ["O", "9e", 0.7404, 0, 0.5], ["O", "18f", 0.0634, 0.2022, 0.2309]], "relaxed_in": "r²SCAN", "starting_structure": "a calculated one from the Materials Project"}, "ground_state": {"method": "r²SCAN", "program": "dft", "energy_above_hull_meV_per_atom": 36, "magnetic_order": "none"}, "notes_on_the_results": {"notes": ["Its lines under 50 cm⁻¹ aren't counted among the strongest, in the shares or in the efficiencies. They lie close to the laser's own line, and their areas go nearly as the inverse square of an unsure frequency. As calculated, and in percent of the strongest line above 50 cm⁻¹, the area is 9 at 37 cm⁻¹.", "By the unsettled areas, the line of largest area above 50 cm⁻¹, at 974 cm⁻¹ and of symmetry A1, has an efficiency of 27.3 × 10⁻⁹ per cm and steradian, and 40% of the area of all the transverse lines above 50 cm⁻¹. Together, they have 68.7 × 10⁻⁹ per cm and steradian.", "No strongest line or area counts as a value, since the structure is unstable as calculated.", "In the vibration at 974 cm⁻¹, with the largest move of an atom taken as 0.1 Å, the first-order changes of length include −0.04 to +0.13 Å for Si–O (1.59 to 1.65 Å long, and changing most at 1.59) and −0.07 Å for Na–O (2.23 to 2.45 Å long).", "For the three strongest lines above 50 cm⁻¹ by the unsettled areas, the sites with at least 15% of the kinetic energy are: O2 (69%) and Si (31%) in the A1 line at 974 cm⁻¹; Si (52%) and O2 (42%) in the A1 line at 569 cm⁻¹; O2 (54%) and O1 (37%) in the A1 line at 229 cm⁻¹. An element's sites are numbered in the structure's order.", "An imaginary frequency means that in r²SCAN the crystal would distort along that vibration. Moving the atoms along the vibration at 75i cm⁻¹ would lower the space group to R3.", "Polar modes are given at their transverse frequencies, with only the Raman area that is scattered within about 15 cm⁻¹ of those. Their longitudinal and oblique waves scatter at other frequencies, up to 1137 cm⁻¹, and are left out of the lines, the total and the shares.", "An imaginary mode, A2 at 75i cm⁻¹, isn't Raman-active, and so isn't among the lines."]}, "run_times": {"this_property": ["r²SCAN DFPT Γ-point phonons, permittivity and Born charges with their ground state (17 atoms, 54 k-points, further k-points of its own for the field's response): 30 s on 16 vCPUs (AMD EPYC).", "r²SCAN DFPT Raman tensors and χ⁽²⁾ with their ground state (17 atoms, 3×3×3 k-mesh, further k-points of its own for the field's response): 36 s on 16 vCPUs (Intel Xeon).", "Together these used 18 vCPU-minutes."]}}